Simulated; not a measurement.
{"formula": "BeSiAsP", "space_group": "Cc", "property": "refractive index and optical absorption", "method": {"name": "r²SCAN by independent particles, moved to HSE06's gap, without excitons, local fields, phonons or spin–orbit coupling", "program": "dft", "known_error": "In our tests on 54 crystals with direct gaps over 1.2 eV, it missed the refractive index measured below the gap by 3% on average, while Abbe numbers were about a quarter too high, and absorption near the edge was often only half the measured."}, "notes": ["The onsets share the error of HSE06's gap. In our tests on 150 semiconductors to which it gave 1 to 4 eV, HSE06 missed the measured gap by 0.3 eV on average, and was up to about 1 eV too narrow in ionic ones.", "The remaining notes are on the crystal's structure and ground state.", "The gap in r²SCAN is typically 20 to 30% too narrow, by our tests."], "caution": "Some of these results are doubtful; see the notes after them.", "structure": {"cell": {"a": 7.389, "b": 7.39, "c": 6.372, "beta": 125.22}, "sites": [["Be", "4a", 0, 0.133, 0], ["Si", "4a", 0.0134, 0.3807, 0.4999], ["As", "4a", 0.124, 0.1164, 0.7501], ["P", "4a", 0.1392, 0.3685, 0.2499]], "relaxed_in": "r²SCAN", "starting_structure": "a calculated one from the Open Quantum Materials Database"}, "values": {"refractive_index_at_long_wavelengths": 2.99, "electronic_permittivity": 8.93, "refractive_index_at_589_nm": 3.24, "refractive_index_at_589_nm_by_polarisation": {"nearly perpendicular to the bc plane": 3.21, "along b": 3.24, "at 8° from c": 3.26}, "birefringence_at_long_wavelengths": 0.035, "birefringence_at_589_nm": 0.053, "abbe_number": null, "onset_of_direct_absorption_at_1_per_μm_eV": 2.98, "onset_above_band_gap_eV": 1.27, "onset_of_direct_absorption_at_10_per_μm_eV": 3.66, "direct_absorption_at_589_nm_per_μm": 0.007, "efficiency_of_an_ideal_solar_cell_0.5_μm_thick_by_direct_absorption_percent": 3.1}, "ground_state": {"method": "r²SCAN", "program": "dft", "energy_above_hull_meV_per_atom": 4, "magnetic_order": "none"}, "notes_on_the_results": {"notes": ["Every transition is moved up by 0.36 eV, which makes the least direct gap 1.71 eV, as in HSE06. That is also its band gap.", "The transition across r²SCAN's least direct gap, at Γ, is forbidden or nearly so: its Kane energy 2|p|²/m is under 0.01 eV. The first transition at that point whose mean Kane energy is 1 eV or more lies 2.13 eV higher.", "Direct absorption that is under 1 per μm, but can still matter in a thick piece, begins at the least direct gap of 1.71 eV.", "Some polarisation reaches 1 per μm at 2.92 eV, and at 3.02 eV all of them do, a spread of 0.10 eV.", "Up to 9 eV, the mean ε₂, smoothed, has a peak of 22 at 5.3 eV.", "Light of 589 nm lies above the direct gap, so the index there is the real part of a complex one, which we haven't tested and which can change fast with the wavelength. The mean index rises by 0.2162 from 656 to 486 nm, for an Abbe number of 10.4, which doesn't count, since the crystal absorbs at or near those wavelengths.", "Sunlight (AM1.5G) offers 22.2 mA/cm² above the band gap of 1.71 eV, of which a film 500 nm thick on a mirror, with no reflection at its front, absorbs 2.5. With only the radiative loss of a perfect absorber with that gap, a film's efficiency would be 3.1%.", "Spin–orbit coupling, which is left out, narrows the band gap by 0.05 eV, and may move the onsets by as much."]}, "run_times": {"this_property": ["HSE06 single point with band energies, 2 runs (8 atoms, 5×5×5 k-mesh): 34 s (bands at 1 k-point) and 76 s (bands at 2 k-points) on 16 vCPUs (AMD EPYC).", "r²SCAN single point with independent-particle optics, 2 runs (8 atoms, 128 k-points): 10 s (1 k-point for the optics, 12 empty bands) and 3.1 min (29 empty bands) on 4 vCPUs (AMD EPYC).", "Together these used 43 vCPU-minutes."]}}